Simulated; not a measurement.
{"formula": "Ca2ZrRuO6", "space_group": "P2_1/c", "property": "Mössbauer parameters", "of": {"nucleus": "99Ru"}, "method": {"name": "r²SCAN", "program": "dft", "known_error": "In our tests its isomer shifts missed 11 measured ones by 0.06 mm/s on average, of a range of 1.9."}, "notes": ["The parameters are for atoms at rest. Velocities are for the γ ray of 89.4 keV. The coupling is eQVzz, for the excited level's tabulated quadrupole moment Q of +231 mb (Stone, IAEA, INDC(NDS)-0833, 2021).", "The hyperfine field rests on the calculated magnetic order, leaves out its orbital and dipolar parts, which can be as large, and isn't given as a value. In our tests on two oxides, with parallel spins, it was 0.9 and 2.9 times the measured one.", "The isomer shift is against Ru metal, from the density at the nucleus by a straight line that is fitted to the measured shifts of 11 sites. Four of those are complex ions, which we calculated in salts of our own choice. We haven't compared this nucleus's calculated couplings with measured ones.", "The gradients are those of the magnetic state, whose order, uneven filling of the orbitals or slight distortion can give a site a gradient or an asymmetry that the structure's symmetry forbids.", "The gradient at Ru depends on how its open d shell is filled, which spin–orbit coupling, left out here, can change. In our tests on four salts of Fe with nearly degenerate d orbitals, the splittings were mostly 1.6 to 3 times too large.", "The remaining notes are on the crystal's structure and ground state.", "Without a U, r²SCAN can turn an insulating oxide or halide with moments into a metal.", "r²SCAN can give a metal moments that are too large, or that the real one lacks, and can choose the wrong order."], "caution": "The crystal's structure or ground state is in some doubt; see the notes after the results.", "values": {"sites": {"Ru": {"isomer_shift_mm_per_s": -0.26, "quadrupole_coupling_mm_per_s": 1.3, "Vzz_1e21_V_per_m2": 16.8, "asymmetry": 0.36, "Vzz_axis": "at 42° to its shortest bond (to O)", "contact_hyperfine_field_T": null}}}, "structure": {"cell": {"a": 5.487, "b": 5.652, "c": 9.482, "beta": 124.36}, "sites": [["Ca", "4e", 0.2682, 0.0554, 0.7527], ["Zr", "2a", 0, 0, 0], ["Ru", "2d", 0.5, 0, 0.5], ["O", "4e", 0.1595, 0.029, 0.2572], ["O", "4e", 0.2564, 0.6982, 0.0492], ["O", "4e", 0.3543, 0.2066, 0.0509]], "relaxed_in": "r²SCAN", "starting_structure": "a calculated one from the Alexandria database"}, "ground_state": {"method": "r²SCAN", "program": "dft", "energy_above_hull_meV_per_atom": 21, "magnetic_order": "ferromagnetic"}, "notes_on_the_results": {"notes": ["At Ru the calculation gives a contact hyperfine field of −35.6 T, counted as positive along the crystal's net spin moment.", "By Löwdin's projections, Ru's d orbitals hold 6.17 electrons, and dxy + dx²−y² − (dxz + dyz)/2 − dz² is +0.49, with z along the axis of Vzz. These counts move charge from anions to cations, so they compare only between sites with like neighbours, and to about 0.03 electron. A positive imbalance makes Vzz more positive, but uneven p orbitals, which aren't counted, often outweigh it.", "The remaining notes are on the crystal's structure and ground state.", "The ground state leaves out spin–orbit coupling, which is strong on Ru, and can change or remove the moments, and with them the order and any gap."]}, "run_times": {"this_property": ["r²SCAN single point with electric field gradients, 2 runs (20 atoms, spin-polarised): 60 s (378 k-points) and 3.0 min (768 k-points) on 16 vCPUs (AMD EPYC).", "r²SCAN single point (20 atoms, 512 k-points, spin-polarised): 1.9 min on 16 vCPUs (AMD EPYC).", "Together these used 94 vCPU-minutes."]}}